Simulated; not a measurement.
{"material": "amorphous SiO₂/largely crystalline HfO₂ with an oxide layer of Ca, at 3.6×10¹⁴ cations/cm²", "family": "thinner and thicker dipole layers between amorphous silica and largely crystalline hafnia", "design": {"dopant": "Ca", "codopant": null, "share": 50, "cations": 4}, "added_cations_1e14_per_cm2": {"Ca": 3.63}, "method": "Learned potentials made this structure. NEP89 quenched the two films, and PET-MAD relaxed them, and then, with every mass set to 25 u, melted the middle of the stack at 5000 K, held it at 3200 K for 4.5 ps, cooled it to 1400 K in 9 ps and then to 100 K, and relaxed it. r²SCAN at 500 eV (PAW, Γ point, dipole correction) then relaxed it for up to 12 steps, towards 0.12 eV/Å. Atoms tagged 0 stayed where the potentials put them, and those tagged 2 moved as one body. The undoped stacks' and crystalline oxides' values were calculated beforehand in the DFT code, with the same PAW files. A threshold shift is the vacuum step of a blank, which is the same stack with a layer of HfO₂, less this stack's. The blank's layer has as many cations as this one. What HSE06 adds to the blank is taken from a blank with eight. No cell was tested for whether bonds still join the silica to the hafnia.", "check_against_measurements": "At this dose the method failed its check. With La, Al and Y, mean shifts from the blank were 0.165 V off, where predicting no shift gives 0.166, though the three came out in the measured order. From the stack with no layer, which wasn't the check's zero, they were 0.05 V off. The measured values were interpolated or scaled from other doses, and the other elements and quantities are unchecked at this one. No measured shift was compared for Ca.", "limits": "There is no silicon channel, gate metal or fixed charge, and the layer was put at the interface by hand. The potentials have no explicit long-range electrostatics. PET-MAD's energies favour large dipoles more than r²SCAN's do, so it probably exaggerates differences between layers. The slab's free faces can set its gap. The melt's height is fixed by an assumed volume for each oxide, which the added thickness mostly repeats.", "note": "This is one small glass. Its step scatters from glass to glass by 0.6 to 1.2 V, depending on the layer, so only the mean of many is a prediction. A state's shares are as the DFT code divides it among the atoms, and another division would give other shares.", "zero_of_the_shifts": "The blank only adds HfO₂ to HfO₂, which should shift nothing, yet its vacuum step lies 0.21 ± 0.05 V from that of the stack with no layer, for an unknown cause. So the zero of these shifts is unsure by about that much, and those from the blank were mostly more negative than the measured ones.", "threshold_shift_of_all_cells_V": {"mean": -0.455, "standard_error": 0.08, "cells": 128, "mean_from_the_stack_with_no_layer": -0.241}, "r2SCAN": {"vacuum_step_hafnia_less_silica_eV": -1.094, "slab_gap_eV": 3.872, "highest_filled_state_shares": {"O": 0.94, "Si": 0.03, "Hf": 0.02, "Ca": 0.01}, "lowest_empty_state_shares": {"O": 0.39, "Si": 0.0, "Hf": 0.61, "Ca": 0.0}, "threshold_shift_V": -0.897, "largest_force_left_eV_per_angstrom": 0.078, "dopants": {"Ca": {"effective_coordination_number": 4.3, "oxygen_bond_angstrom": 2.343, "share_of_its_oxygens_on_Si": 0.5, "share_of_its_oxygens_on_Hf": 0.78}}, "Si_O_Si_bridges": 42, "oxygens_on_one_Si": 12, "O_O_bonds": 0}, "structure_from_the_learned_potentials": {"cell_angstrom": [10.5, 10.5, 28.0], "elements": "O O O Si O O O Si Si Si O O O O Si O O O O O O O O O O Si Si O O O Si Si O Si O O Si O O O Si Si Si O Si O O Si O O O O O O O O Si O Si O O Si Si O Si O Si Si O Si O O O Hf O O Hf O O Hf O O O Hf O O Hf Hf Hf O O Hf Hf O O O Hf Hf O O O O O O O Hf O Hf Hf Hf O O O O O O O Hf O O Hf O O Hf O Hf O O O Hf Hf O Hf O O O O O O O O Hf Hf O Ca O Ca Ca Ca O O O", "tags": "10011101101011011000001010011010111000100000101001110010001011000011011122122111111212222111221121222212211112121222111122112111111121211222212111111111", "positions_angstrom": [[9.312, 8.774, 14.176], [8.244, 7.063, 5.366], [1.873, 1.411, 7.186], [3.612, 5.359, 11.122], [3.125, 7.428, 14.555], [2.501, 6.224, 10.308], [1.326, 9.439, 7.455], [6.48, 6.541, 10.72], [9.685, 2.559, 9.824], [7.905, 9.722, 8.662], [8.799, 0.644, 15.203], [9.821, 8.393, 6.645], [5.77, 7.946, 10.391], [1.355, 2.775, 13.274], [4.308, 3.884, 6.575], [2.201, 0.61, 11.947], [5.916, 3.014, 10.144], [9.495, 9.501, 8.992], [7.973, 9.884, 5.451], [5.726, 4.216, 5.852], [7.394, 2.097, 5.719], [3.8, 10.243, 7.68], [10.36, 0.511, 13.049], [7.485, 3.846, 7.768], [7.428, 5.909, 9.55], [7.238, 3.66, 6.155], [0.405, 1.994, 6.935], [0.287, 2.21, 10.943], [7.534, 3.844, 12.156], [1.698, 5.361, 7.922], [4.422, 6.741, 15.377], [2.68, 9.256, 8.302], [3.445, 3.831, 10.673], [2.973, 9.868, 11.317], [8.272, 2.0, 10.332], [7.784, 0.582, 7.781], [1.443, 4.853, 6.391], [3.001, 4.612, 5.88], [6.493, 1.435, 12.241], [8.394, 4.509, 5.377], [8.338, 4.94, 8.626], [3.43, 1.327, 7.575], [1.965, 6.646, 8.861], [0.536, 7.417, 8.918], [6.009, 9.413, 11.055], [4.382, 4.26, 8.179], [9.4, 4.228, 9.697], [0.031, 8.687, 8.047], [7.431, 8.528, 7.623], [2.347, 9.593, 9.85], [4.56, 10.121, 11.124], [6.61, 9.305, 12.572], [0.649, 3.451, 6.298], [0.347, 5.81, 5.588], [7.065, 10.01, 9.989], [4.195, 2.248, 6.488], [9.213, 5.822, 5.903], [9.158, 5.789, 7.53], [7.045, 2.592, 11.273], [9.852, 1.128, 6.055], [6.763, 2.26, 15.174], [0.929, 1.577, 12.349], [8.248, 0.815, 6.227], [3.086, 7.684, 8.242], [8.273, 8.459, 6.208], [10.147, 2.132, 8.33], [2.477, 7.15, 13.065], [4.465, 3.271, 9.523], [3.798, 1.894, 9.047], [9.98, 10.294, 14.467], [2.755, 8.522, 12.252], [5.188, 5.602, 10.913], [9.203, 1.066, 20.358], [5.279, 9.902, 21.058], [4.973, 2.634, 18.61], [4.005, 2.76, 22.256], [5.478, 6.223, 20.746], [0.104, 9.845, 18.356], [9.514, 7.956, 19.876], [7.819, 1.5, 16.683], [9.7, 5.749, 18.22], [8.611, 3.227, 17.417], [6.322, 4.639, 17.312], [2.899, 7.785, 22.002], [0.801, 10.284, 15.456], [1.111, 4.436, 20.563], [5.372, 2.69, 20.716], [7.832, 1.023, 21.894], [0.441, 6.432, 20.546], [7.459, 6.786, 11.992], [4.377, 0.499, 14.189], [1.152, 0.853, 17.312], [2.658, 4.439, 21.865], [3.46, 9.74, 22.451], [8.918, 3.914, 20.046], [7.312, 6.686, 19.728], [0.04, 2.634, 20.823], [6.46, 8.947, 17.134], [6.078, 8.171, 21.548], [6.927, 6.01, 22.243], [3.865, 4.343, 20.22], [6.393, 4.408, 20.339], [4.479, 7.913, 16.553], [8.793, 9.544, 21.856], [1.204, 8.38, 21.093], [3.335, 7.876, 18.436], [2.327, 4.185, 17.595], [7.428, 7.854, 13.836], [0.328, 3.948, 17.51], [8.054, 7.644, 21.417], [0.503, 4.943, 15.667], [9.201, 2.693, 22.375], [5.796, 6.707, 14.504], [1.528, 2.769, 22.428], [1.629, 6.194, 22.307], [1.183, 0.777, 20.887], [8.168, 9.852, 17.619], [9.422, 8.079, 17.796], [0.621, 2.27, 18.779], [4.685, 6.289, 18.671], [10.29, 9.873, 20.294], [3.932, 7.813, 20.344], [5.95, 0.552, 16.968], [6.219, 0.594, 14.017], [6.216, 0.08, 22.634], [10.382, 6.612, 14.93], [6.622, 9.262, 15.115], [8.555, 6.109, 14.294], [5.234, 9.399, 18.832], [7.835, 4.969, 18.541], [4.259, 4.479, 17.981], [4.109, 5.24, 15.881], [7.965, 4.336, 21.741], [3.038, 1.469, 16.777], [6.496, 0.961, 20.329], [1.704, 6.943, 18.936], [7.705, 7.352, 17.041], [6.726, 2.775, 22.224], [9.357, 6.069, 21.753], [3.882, 0.963, 20.38], [4.084, 6.051, 22.265], [4.347, 0.768, 18.143], [2.758, 1.159, 22.026], [0.494, 2.378, 16.25], [6.762, 4.554, 15.058], [0.241, 7.779, 16.426], [2.264, 3.372, 15.135], [3.043, 9.75, 15.282], [9.135, 5.206, 12.041], [2.789, 9.781, 17.848], [0.91, 6.804, 13.213], [3.268, 5.788, 12.641]]}, "structure_after_r2SCAN": {"cell_angstrom": [10.5, 10.5, 28.0], "elements": "O O O Si O O O Si Si Si O O O O Si O O O O O O O O O O Si Si O O O Si Si O Si O O Si O O O Si Si Si O Si O O Si O O O O O O O O Si O Si O O Si Si O Si O Si Si O Si O O O Hf O O Hf O O Hf O O O Hf O O Hf Hf Hf O O Hf Hf O O O Hf Hf O O O O O O O Hf O Hf Hf Hf O O O O O O O Hf O O Hf O O Hf O Hf O O O Hf Hf O Hf O O O O O O O O Hf Hf O Ca O Ca Ca Ca O O O", "tags": "10011101101011011000001010011010111000100000101001110010001011000011011122122111111212222111221121222212211112121222111122112111111121211222212111111111", "positions_angstrom": [[9.272, 8.842, 14.058], [8.244, 7.063, 5.366], [1.873, 1.411, 7.186], [3.609, 5.353, 11.114], [3.021, 7.473, 14.47], [2.494, 6.213, 10.303], [1.326, 9.439, 7.455], [6.455, 6.574, 10.673], [9.686, 2.578, 9.811], [7.905, 9.722, 8.662], [8.698, 0.706, 15.062], [9.821, 8.393, 6.645], [5.724, 7.965, 10.321], [1.345, 2.82, 13.192], [4.308, 3.884, 6.575], [2.174, 0.599, 11.957], [5.932, 3.061, 10.115], [9.495, 9.501, 8.992], [7.973, 9.884, 5.451], [5.726, 4.216, 5.852], [7.394, 2.097, 5.719], [3.8, 10.243, 7.68], [10.28, 0.587, 12.928], [7.485, 3.846, 7.768], [7.409, 5.921, 9.518], [7.238, 3.66, 6.155], [0.405, 1.994, 6.935], [0.33, 2.226, 10.87], [7.532, 3.875, 12.15], [1.698, 5.361, 7.922], [4.351, 6.807, 15.256], [2.68, 9.256, 8.302], [3.454, 3.825, 10.672], [2.955, 9.892, 11.278], [8.279, 2.027, 10.338], [7.784, 0.582, 7.781], [1.443, 4.853, 6.391], [3.001, 4.612, 5.88], [6.456, 1.469, 12.185], [8.394, 4.509, 5.377], [8.338, 4.94, 8.626], [3.43, 1.327, 7.575], [1.965, 6.646, 8.861], [0.536, 7.417, 8.918], [5.966, 9.428, 10.998], [4.382, 4.26, 8.179], [9.4, 4.245, 9.691], [0.031, 8.687, 8.047], [7.431, 8.528, 7.623], [2.303, 9.628, 9.824], [4.531, 10.16, 11.044], [6.541, 9.333, 12.517], [0.649, 3.451, 6.298], [0.347, 5.81, 5.588], [7.066, 10.02, 9.981], [4.195, 2.248, 6.488], [9.213, 5.822, 5.903], [9.158, 5.789, 7.53], [7.042, 2.629, 11.256], [9.852, 1.128, 6.055], [6.702, 2.345, 15.066], [0.916, 1.61, 12.292], [8.248, 0.815, 6.227], [3.086, 7.684, 8.242], [8.273, 8.459, 6.208], [10.147, 2.132, 8.33], [2.43, 7.16, 12.97], [4.468, 3.272, 9.515], [3.798, 1.894, 9.047], [9.9, 10.374, 14.343], [2.777, 8.514, 12.163], [5.179, 5.624, 10.916], [9.089, 1.201, 20.185], [5.165, 10.038, 20.886], [4.893, 2.75, 18.436], [3.891, 2.895, 22.084], [5.364, 6.358, 20.573], [0.045, 9.972, 18.194], [9.402, 8.096, 19.707], [7.765, 1.605, 16.559], [9.628, 5.884, 18.085], [8.5, 3.365, 17.257], [6.226, 4.783, 17.139], [2.785, 7.921, 21.83], [0.717, 10.404, 15.324], [0.997, 4.571, 20.391], [5.258, 2.825, 20.543], [7.718, 1.158, 21.722], [0.327, 6.568, 20.373], [7.438, 6.846, 11.926], [4.326, 0.544, 14.09], [1.075, 0.993, 17.155], [2.544, 4.574, 21.693], [3.346, 9.876, 22.279], [8.811, 4.058, 19.876], [7.193, 6.834, 19.545], [-0.074, 2.769, 20.65], [6.4, 9.029, 17.032], [5.964, 8.307, 21.375], [6.813, 6.146, 22.071], [3.751, 4.478, 20.048], [6.279, 4.544, 20.166], [4.425, 7.992, 16.41], [8.679, 9.68, 21.684], [1.09, 8.516, 20.921], [3.232, 7.995, 18.271], [2.233, 4.294, 17.447], [7.374, 7.907, 13.776], [0.245, 4.084, 17.372], [7.94, 7.78, 21.245], [0.446, 5.064, 15.528], [9.087, 2.828, 22.203], [5.718, 6.766, 14.376], [1.414, 2.904, 22.256], [1.515, 6.33, 22.134], [1.069, 0.912, 20.715], [8.097, 9.954, 17.512], [9.394, 8.201, 17.631], [0.524, 2.402, 18.62], [4.571, 6.405, 18.505], [10.176, 10.008, 20.122], [3.818, 7.948, 20.172], [5.889, 0.635, 16.811], [6.165, 0.638, 13.959], [6.102, 0.215, 22.461], [10.338, 6.724, 14.79], [6.572, 9.318, 15.028], [8.518, 6.168, 14.197], [5.138, 9.518, 18.681], [7.732, 5.12, 18.363], [4.17, 4.59, 17.826], [4.004, 5.311, 15.742], [7.851, 4.472, 21.569], [2.955, 1.615, 16.62], [6.382, 1.097, 20.157], [1.588, 7.088, 18.764], [7.682, 7.456, 16.853], [6.612, 2.911, 22.052], [9.243, 6.204, 21.581], [3.768, 1.099, 20.208], [3.97, 6.186, 22.092], [4.277, 0.893, 17.962], [2.644, 1.295, 21.854], [0.376, 2.504, 16.104], [6.746, 4.604, 14.883], [0.221, 7.896, 16.267], [2.212, 3.497, 15.043], [2.94, 9.822, 15.146], [9.115, 5.273, 11.991], [2.724, 9.898, 17.65], [0.854, 6.838, 13.044], [3.231, 5.778, 12.626]]}, "run_times": ["melt and quench of 2 cells with the learned potential PET-MAD, 64 runs (152 atoms): 1,801 to 5,402 s each on 4 vCPUs (AMD EPYC, Intel Xeon).", "r²SCAN relaxation, 128 runs (152 atoms): 85 to 883 s each on 16 vCPUs (AMD EPYC, Intel Xeon).", "HSE06 single point, 4 runs (152 atoms): 352 to 643 s each on 16 vCPUs (AMD EPYC, Intel Xeon)."]}